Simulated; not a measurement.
{"formula": "Ba2Rh4InSn", "space_group": "P-3m1", "property": "plasma frequency and Fermi velocity", "method": {"name": "r²SCAN", "program": "The DFT code and BoltzTraP2 26.3.1", "known_error": "In our tests on 28 metals, its plasma frequencies missed the measured ones by 13% in the median and were mostly too high, most of all in the magnets Fe and FeSn, at 1.7 and 2.6 times the measured."}, "notes": ["BoltzTraP2 interpolated the bands from 846 irreducible k-points. The sums over the Fermi surface are at 300 K, without spin–orbit coupling. The plasma frequency is Drude's, unscreened. All electrons are taken to have one mean free path λ, which isn't calculated. Correlations that make electrons heavier are left out."], "values": {"plasma_frequency_eV": 3.04, "rms_fermi_velocity_1e5_m_per_s": 4.71, "resistivity_times_mean_free_path_1e-16_ohm_m2": 29.3, "lowest_plasma_frequency_eV": 0.53, "highest_plasma_frequency_eV": 3.7, "resistivity_times_mean_free_path_along_best_axis_1e-16_ohm_m2": 19.8, "resistivity_times_mean_free_path_along_worst_axis_1e-16_ohm_m2": 787}, "structure": {"cell": {"a": 4.595, "c": 11.189}, "sites": [["Ba", "2d", "1/3", "2/3", 0.2583], ["Rh", "2d", "1/3", "2/3", 0.5395], ["Rh", "2d", "1/3", "2/3", 0.9878], ["In", "1a", 0, 0, 0], ["Sn", "1b", 0, 0, 0.5]], "relaxed_in": "r²SCAN", "starting_structure": "a calculated one from the Open Quantum Materials Database"}, "ground_state": {"method": "r²SCAN", "program": "dft", "energy_above_hull_meV_per_atom": 10, "magnetic_order": "none"}, "notes_on_the_results": {"notes": ["The plasma frequency is 3.70 eV in the ab plane and 0.53 along c, with a root mean square of 3.04. On their own k-mesh, these sums have 0.41 states per eV and atom at the Fermi level.", "The resistivity times λ is 19.8 × 10⁻¹⁶ Ω m² in the ab plane and 787 along c, with a harmonic mean of 29.3."]}, "run_times": {"this_property": ["r²SCAN single point with band energies (8 atoms, 243 k-points, bands at 54 k-points): 19 s on 4 vCPUs (AMD EPYC).", "r²SCAN single point with band energies, 6 runs (8 atoms, 243 k-points): from 10 s (bands at 303 k-points) to 22 s (bands at 846 k-points) on 16 vCPUs (AMD EPYC), summing to 82 s.", "BoltzTraP2, band interpolation and Boltzmann transport, 4 runs (8 atoms, 6 bands): from 5 s (54 irreducible k-points) to 10 s (846 irreducible k-points) on 4 vCPUs (AMD EPYC), summing to 28 s.", "Together these used 25 vCPU-minutes."]}}